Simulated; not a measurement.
{"formula": "CuAlTeS", "space_group": "Cc", "property": "large polarons", "method": {"name": "r²SCAN, by Fröhlich's model and Feynman's solution of it, from the band masses, the Born charges and the vibrations at Γ", "program": "dft", "known_error": "In our tests on six simple semiconductors and halides, the electrons' coupling lay within 20% of the value that follows from measurements in five (listed by Devreese, arXiv:cond-mat/0004497) and was half of it in CuCl (whose measured phonon we took from memory), and holes, edges of d or f bands and compounds of Pb, Bi or Po weren't tested."}, "notes": ["Spin–orbit coupling is left out. Where an edge is made of the levels of Te, other than s levels, it can change that carrier's mass severalfold, and the other values change with the mass.", "Masses are in electron masses, at the polar phonons' energy from each band edge, and α is the Fröhlich coupling. The model leaves out short-range forces, which can trap a carrier whatever its α.", "Here k is in the reciprocal vectors of the cell that is given.", "The remaining notes are on the crystal's structure and ground state.", "r²SCAN puts Cu's and Ag's filled d levels too high, so such a compound's gap is typically 0.6 to 1.1 eV too narrow, and can close."], "structure": {"cell": {"a": 8.003, "b": 8.001, "c": 6.83, "beta": 124.73}, "sites": [["Cu", "4a", 0, 0.1511, 0], ["Al", "4a", 0.0449, 0.3941, 0.4986], ["Te", "4a", 0.148, 0.121, 0.7497], ["S", "4a", 0.15, 0.3788, 0.249]], "relaxed_in": "r²SCAN", "starting_structure": "a calculated one from the Open Quantum Materials Database"}, "values": {"electron_frohlich_coupling": 0.227, "electron_polaron_binding_meV": 9.9, "electron_polaron_mass_m_e": 0.22, "hole_frohlich_coupling": 0.387, "hole_polaron_binding_meV": 17, "hole_polaron_mass_m_e": 0.53, "mean_longitudinal_polar_phonon_meV": 44}, "ground_state": {"method": "r²SCAN", "program": "dft", "energy_above_hull_meV_per_atom": 45, "magnetic_order": "none"}, "notes_on_the_results": {"notes": ["ε∞ is 7.49 and ε₀ is 9.49, and 1/ε∞ − 1/ε₀, as a mean over directions, is 0.0281. The longitudinal polar modes that screen most lie between 33 and 55 meV.", "Electrons, at Γ: the conductivity mass is 0.21, and α uses ⟨√m⟩² = 0.20. Summed over the polar modes, α is 0.23, and with a mean phonon of 44 meV the length √(ħ/2mω) is 20.7 Å. The polaron is bound by 9.9 meV, and its mass is 0.22. Another valley at a point near k = (0.02, 0.01, −0.5), 0.06 eV further from the gap, is left out.", "Holes, at Γ: the conductivity mass is 0.48, and α uses ⟨√m⟩² = 0.61. Summed over the polar modes, α is 0.39, and with a mean phonon of 44 meV the length √(ħ/2mω) is 11.9 Å. The polaron is bound by 17.2 meV, and its mass is 0.53. With the band's anisotropy, the coupling is taken to add to the polaron's mass as α = 0.52 would in a round band. By direction and band, the masses run from about 0.21 to 1.6 or more, so one mass stands for them only roughly."]}, "run_times": {"this_property": ["r²SCAN DFPT Γ-point phonons, permittivity and Born charges with their ground state (8 atoms, 80 k-points, 288-point k-mesh for the density and further k-points of its own for the field's response): 86 s on 16 vCPUs (AMD EPYC).", "r²SCAN single point with band energies, 3 runs (8 atoms, 60 k-points): from 10 s (bands at 5 k-points) to 23 s (bands at 105 k-points) on 4 vCPUs (AMD EPYC), summing to 45 s.", "Together these used 26 vCPU-minutes."]}}